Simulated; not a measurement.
{"series": "Wet etching by H₃PO₄, with no further water molecules: SiF₃ bound to N", "what_changes": "the group that leaves", "about": "These values are gathered from the members' own records, and the series may have further members that aren't given here. A pair of members is compared in the methods that have both. The methods disagree on it if two put it in opposite orders, each by more than any stated margin, and it's otherwise too close to tell if one is within that margin. Signs are counted likewise. A percentage is null where the mean size is within the margin. Agreement between methods doesn't show that they're right.", "quantities": [{"quantity": "the free-energy barrier at 25 °C, in kJ/mol, as the largest rise from the separate reactants, their complex or an intermediate", "methods_and_checks": ["Each cluster is a free molecule, whose name gives the bond that breaks after a dash, or as atoms 1 and 2 of its SMILES, and one step's rate isn't a film's etch rate. The functionals' values are def2-TZVPD single points by PySCF 2.15.1, in SMD water unless another continuum is named, on B3LYP-D4's structures, which a learned potential proposed, and with B3LYP-D4's vibrations. Any CCSD(T) is Psi4 1.11's DLPNO, with MP2's correction to the basis limit and ωB97M-V's solvation. The separate reactants are the cluster alone, and the etchant with its waters, each at 1 mol/L but for water, which is pure. Every method's barrier is along the path whose top is the lowest found by ωB97M-V, though it may start from a minimum beside that path, and every method's highest free energy is on that same path, which needn't be the lowest by the other methods. These calculations missed their check against measurements. ωB97M-V's barriers are 13 kJ/mol (17%) off on average for molecules in water, and order 49 of 53 clearly different pairs rightly, but its differences are about as far off as the measured ones are large. Against films' etch rates it's 27 kJ/mol (30%) off for Si, Ge and their compounds, and 44 (54%) too low for metals' oxides. It orders only 24 of 35 clear pairs of films rightly, and wrongly makes nitride faster than silica in dilute HF, and Ge slower than Si in H₂O₂."], "members": [{"member": "SiF₃–NHSiH₃", "note": "Associative.", "ωB97M-V": 35.9, "PBE0-D3(BJ)": 35.1, "r²SCAN-D4": 34.4, "LC-ωPBE-D3(BJ)": 41.5, "CCSD(T)": 38.2, "ωB97M-V in C-PCM": 36.4}, {"member": "SiF₃–N(SiH₃)₂", "note": "Associative.", "ωB97M-V": 44.2, "PBE0-D3(BJ)": 37.7, "r²SCAN-D4": 34.3, "LC-ωPBE-D3(BJ)": 35.0, "CCSD(T)": 54.0, "ωB97M-V in C-PCM": 44.0}], "agreement": {"margin": 4.0, "all methods": {"on_each_member's_sign": {"agree": 2, "disagree": 0}, "on_each_pair's_order": {"agree": 0, "disagree": 1}}, "PBE0-D3(BJ) against ωB97M-V": {"on_each_member's_sign": {"agree": 2, "disagree": 0}, "on_each_pair's_order": {"agree": 0, "disagree": 0, "too_close_to_tell": 1}, "mean_difference": -3.65, "mean_absolute_difference_as_percent_of_the_mean_size": 9.1, "mean_absolute_difference_in_changes_between_members_as_percent_of_their_mean_size": 68.7}, "r²SCAN-D4 against ωB97M-V": {"on_each_member's_sign": {"agree": 2, "disagree": 0}, "on_each_pair's_order": {"agree": 0, "disagree": 0, "too_close_to_tell": 1}, "mean_difference": -5.7, "mean_absolute_difference_as_percent_of_the_mean_size": 14.2, "mean_absolute_difference_in_changes_between_members_as_percent_of_their_mean_size": 101.2}, "LC-ωPBE-D3(BJ) against ωB97M-V": {"on_each_member's_sign": {"agree": 2, "disagree": 0}, "on_each_pair's_order": {"agree": 0, "disagree": 1}, "mean_difference": -1.8, "mean_absolute_difference_as_percent_of_the_mean_size": 18.5, "mean_absolute_difference_in_changes_between_members_as_percent_of_their_mean_size": 178.3}, "CCSD(T) against ωB97M-V": {"on_each_member's_sign": {"agree": 2, "disagree": 0}, "on_each_pair's_order": {"agree": 1, "disagree": 0}, "mean_difference": 6.05, "mean_absolute_difference_as_percent_of_the_mean_size": 15.1, "mean_absolute_difference_in_changes_between_members_as_percent_of_their_mean_size": 90.4}, "ωB97M-V in C-PCM against ωB97M-V": {"on_each_member's_sign": {"agree": 2, "disagree": 0}, "on_each_pair's_order": {"agree": 1, "disagree": 0}, "mean_difference": 0.15, "mean_absolute_difference_as_percent_of_the_mean_size": 0.9, "mean_absolute_difference_in_changes_between_members_as_percent_of_their_mean_size": 8.4}}}, {"quantity": "the path's highest free energy above the separate reactants at 25 °C, in kJ/mol", "methods_and_checks": ["Each cluster is a free molecule, whose name gives the bond that breaks after a dash, or as atoms 1 and 2 of its SMILES, and one step's rate isn't a film's etch rate. The functionals' values are def2-TZVPD single points by PySCF 2.15.1, in SMD water unless another continuum is named, on B3LYP-D4's structures, which a learned potential proposed, and with B3LYP-D4's vibrations. Any CCSD(T) is Psi4 1.11's DLPNO, with MP2's correction to the basis limit and ωB97M-V's solvation. The separate reactants are the cluster alone, and the etchant with its waters, each at 1 mol/L but for water, which is pure. Every method's barrier is along the path whose top is the lowest found by ωB97M-V, though it may start from a minimum beside that path, and every method's highest free energy is on that same path, which needn't be the lowest by the other methods. These calculations missed their check against measurements. ωB97M-V's barriers are 13 kJ/mol (17%) off on average for molecules in water, and order 49 of 53 clearly different pairs rightly, but its differences are about as far off as the measured ones are large. Against films' etch rates it's 27 kJ/mol (30%) off for Si, Ge and their compounds, and 44 (54%) too low for metals' oxides. It orders only 24 of 35 clear pairs of films rightly, and wrongly makes nitride faster than silica in dilute HF, and Ge slower than Si in H₂O₂."], "members": [{"member": "SiF₃–NHSiH₃", "ωB97M-V": 30.2, "PBE0-D3(BJ)": 29.7, "r²SCAN-D4": 28.2, "LC-ωPBE-D3(BJ)": 30.2, "CCSD(T)": 38.2, "ωB97M-V in C-PCM": 32.1}, {"member": "SiF₃–N(SiH₃)₂", "ωB97M-V": 44.2, "PBE0-D3(BJ)": 37.7, "r²SCAN-D4": 34.3, "LC-ωPBE-D3(BJ)": 35.0, "CCSD(T)": 54.0, "ωB97M-V in C-PCM": 44.0}], "agreement": {"margin": 4.0, "all methods": {"on_each_member's_sign": {"agree": 2, "disagree": 0}, "on_each_pair's_order": {"agree": 1, "disagree": 0}}, "PBE0-D3(BJ) against ωB97M-V": {"on_each_member's_sign": {"agree": 2, "disagree": 0}, "on_each_pair's_order": {"agree": 1, "disagree": 0}, "mean_difference": -3.5, "mean_absolute_difference_as_percent_of_the_mean_size": 9.4, "mean_absolute_difference_in_changes_between_members_as_percent_of_their_mean_size": 42.9}, "r²SCAN-D4 against ωB97M-V": {"on_each_member's_sign": {"agree": 2, "disagree": 0}, "on_each_pair's_order": {"agree": 1, "disagree": 0}, "mean_difference": -5.95, "mean_absolute_difference_as_percent_of_the_mean_size": 16.0, "mean_absolute_difference_in_changes_between_members_as_percent_of_their_mean_size": 56.4}, "LC-ωPBE-D3(BJ) against ωB97M-V": {"on_each_member's_sign": {"agree": 2, "disagree": 0}, "on_each_pair's_order": {"agree": 1, "disagree": 0}, "mean_difference": -4.6, "mean_absolute_difference_as_percent_of_the_mean_size": 12.4, "mean_absolute_difference_in_changes_between_members_as_percent_of_their_mean_size": 65.7}, "CCSD(T) against ωB97M-V": {"on_each_member's_sign": {"agree": 2, "disagree": 0}, "on_each_pair's_order": {"agree": 1, "disagree": 0}, "mean_difference": 8.9, "mean_absolute_difference_as_percent_of_the_mean_size": 23.9, "mean_absolute_difference_in_changes_between_members_as_percent_of_their_mean_size": 12.9}, "ωB97M-V in C-PCM against ωB97M-V": {"on_each_member's_sign": {"agree": 2, "disagree": 0}, "on_each_pair's_order": {"agree": 1, "disagree": 0}, "mean_difference": 0.85, "mean_absolute_difference_as_percent_of_the_mean_size": 2.8, "mean_absolute_difference_in_changes_between_members_as_percent_of_their_mean_size": 15.0}}}, {"quantity": "the free energy of the whole reaction with the neutral reagent, between separate molecules with no explicit water at 25 °C, in kJ/mol", "methods_and_checks": ["Each cluster is a free molecule, whose name gives the bond that breaks after a dash, or as atoms 1 and 2 of its SMILES, and one step's rate isn't a film's etch rate. The functionals' values are def2-TZVPD single points by PySCF 2.15.1, in SMD water unless another continuum is named, on B3LYP-D4's structures, which a learned potential proposed, and with B3LYP-D4's vibrations. Any CCSD(T) is Psi4 1.11's DLPNO, with MP2's correction to the basis limit and ωB97M-V's solvation. The separate reactants are the cluster alone, and the etchant with its waters, each at 1 mol/L but for water, which is pure.", "Against eight measured equilibria, ωB97M-V's net reactions are 28 kJ/mol (109%) too favourable for the four in which HF replaces a borate's OH, and 6 (47%) off on average for the rest."], "members": [{"member": "SiF₃–NHSiH₃", "ωB97M-V": -6.0, "PBE0-D3(BJ)": -4.5, "r²SCAN-D4": -9.4, "LC-ωPBE-D3(BJ)": -3.5, "CCSD(T)": -8.1, "ωB97M-V in C-PCM": -10.7}, {"member": "SiF₃–N(SiH₃)₂", "ωB97M-V": -13.8, "PBE0-D3(BJ)": -12.5, "r²SCAN-D4": -17.3, "LC-ωPBE-D3(BJ)": -10.6, "CCSD(T)": -16.5, "ωB97M-V in C-PCM": -17.0}], "agreement": {"margin": 4.0, "all methods": {"on_each_member's_sign": {"agree": 1, "disagree": 0, "too_close_to_tell": 1}, "on_each_pair's_order": {"agree": 1, "disagree": 0}}, "PBE0-D3(BJ) against ωB97M-V": {"on_each_member's_sign": {"agree": 2, "disagree": 0}, "on_each_pair's_order": {"agree": 1, "disagree": 0}, "mean_difference": 1.4, "mean_absolute_difference_as_percent_of_the_mean_size": 14.1, "mean_absolute_difference_in_changes_between_members_as_percent_of_their_mean_size": 2.6}, "r²SCAN-D4 against ωB97M-V": {"on_each_member's_sign": {"agree": 2, "disagree": 0}, "on_each_pair's_order": {"agree": 1, "disagree": 0}, "mean_difference": -3.45, "mean_absolute_difference_as_percent_of_the_mean_size": 34.8, "mean_absolute_difference_in_changes_between_members_as_percent_of_their_mean_size": 1.3}, "LC-ωPBE-D3(BJ) against ωB97M-V": {"on_each_member's_sign": {"agree": 1, "disagree": 0, "too_close_to_tell": 1}, "on_each_pair's_order": {"agree": 1, "disagree": 0}, "mean_difference": 2.85, "mean_absolute_difference_as_percent_of_the_mean_size": 28.8, "mean_absolute_difference_in_changes_between_members_as_percent_of_their_mean_size": 9.0}, "CCSD(T) against ωB97M-V": {"on_each_member's_sign": {"agree": 2, "disagree": 0}, "on_each_pair's_order": {"agree": 1, "disagree": 0}, "mean_difference": -2.4, "mean_absolute_difference_as_percent_of_the_mean_size": 24.2, "mean_absolute_difference_in_changes_between_members_as_percent_of_their_mean_size": 7.7}, "ωB97M-V in C-PCM against ωB97M-V": {"on_each_member's_sign": {"agree": 2, "disagree": 0}, "on_each_pair's_order": {"agree": 1, "disagree": 0}, "mean_difference": -3.95, "mean_absolute_difference_as_percent_of_the_mean_size": 39.9, "mean_absolute_difference_in_changes_between_members_as_percent_of_their_mean_size": 19.2}}}]}